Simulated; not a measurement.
{"formula": "(H3O)C2O2Cl2F·5H2O", "space_group": "P-1", "property": "Bader charges", "method": {"name": "r²SCAN+rVV10, with Bader's analysis of the density", "program": "our DFT code", "known_error": "In our tests on over 100 crystals, our DFT code's and VASP's mean charges of an element differed by 0.01 e in the median, and by about 0.3 e at most, in perchlorates, where our DFT code's match a calculation with all the electrons."}, "notes": ["Sites are numbered by element in the order of the structure's list, and are given only where an element's atoms differ by 0.05 e or more.", "A Bader charge is not an oxidation state: in a salt it's usually smaller, and in an alloy it also counts how the atoms share the space.", "Our own script averages the atoms' charges, and gives any maximum of the density on a bond between two like atoms of a non-metal or metalloid to those atoms.", "The remaining notes are on the crystal's structure and ground state.", "In a crystal of molecules, the gap in r²SCAN+rVV10 was typically 35 to 45% narrower than by G₀W₀ in our tests."], "values": {"mean_charges_e": {"C": 1.38, "H": 0.65, "O": -1.27, "Cl": -0.18, "F": -0.67}, "charges_of_unlike_sites_e": {"C1": 0.87, "C2": 1.88}, "mean_basin_volumes_Å3": {"C": 4.6, "H": 1.6, "O": 18.1, "Cl": 29.4, "F": 13.1}}, "structure": {"cell": {"a": 8.389, "b": 8.762, "c": 8.677, "alpha": 90.42, "beta": 61.37, "gamma": 69.73}, "sites": [["C", "2i", 0.1103, 0.1521, 0.209], ["C", "2i", 0.2048, 0.9612, 0.1969], ["H", "2i", 0.021, 0.5746, 0.2355], ["H", "2i", 0.1449, 0.0497, 0.6906], ["H", "2i", 0.1587, 0.6712, 0.1751], ["H", "2i", 0.2794, 0.1499, 0.6178], ["H", "2i", 0.2908, 0.383, 0.5186], ["H", "2i", 0.2985, 0.3791, 0.6987], ["H", "2i", 0.3032, 0.4438, 0.2509], ["H", "2i", 0.3076, 0.4537, 0.9461], ["H", "2i", 0.3621, 0.9773, 0.7231], ["H", "2i", 0.4801, 0.4606, 0.2537], ["H", "2i", 0.4824, 0.0212, 0.1954], ["H", "2i", 0.5072, 0.1976, 0.2227], ["H", "2i", 0.4958, 0.2944, 0.8124], ["O", "2i", 0.1099, 0.8791, 0.1979], ["O", "2i", 0.1616, 0.558, 0.1684], ["O", "2i", 0.2362, 0.3524, 0.6362], ["O", "2i", 0.2847, 0.0352, 0.626], ["O", "2i", 0.3649, 0.9119, 0.1941], ["O", "2i", 0.4012, 0.3917, 0.2876], ["O", "2i", 0.4056, 0.4046, 0.8175], ["O", "2i", 0.4248, 0.928, 0.81], ["Cl", "2i", 0.0391, 0.7953, 0.8884], ["Cl", "2i", 0.0312, 0.7507, 0.5583], ["F", "2i", 0.2537, 0.2102, 0.1259]], "relaxed_in": "r²SCAN+rVV10", "starting_structure": "a calculated one from the Materials Project"}, "ground_state": {"method": "r²SCAN+rVV10", "program": "our DFT code", "energy_above_hull_meV_per_atom": 96, "magnetic_order": "none"}, "notes_on_the_results": {"notes": ["The basins leave out 4% of the cell, where the density is under 0.001 electrons per bohr³."]}, "run_times": {"this_property": ["Our DFT code, r²SCAN+rVV10 single point with Bader charges (52 atoms, 90 k-points): 22 s on 16 vCPUs (AMD EPYC)."]}}